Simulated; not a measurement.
{"formula": "TaMn4Ni15", "space_group": "P4/mmm", "property": "electric field gradients and quadrupole couplings", "method": {"name": "r²SCAN", "program": "our DFT code", "known_error": "In our tests on 74 crystals, none a known magnet or with a U, 83 quadrupole couplings lay typically 10% from the measured ones, but small ones can be far off, and in four salts with nearly degenerate d orbitals Fe's Mössbauer splittings were mostly 1.6 to 3 times too large."}, "notes": ["The gradients are for atoms at rest. Vzz is the tensor's principal value of largest size. A coupling is the size of eQVzz/h, for the isotope's tabulated quadrupole moment Q (Stone, IAEA, INDC(NDS)-0833, 2021). A site's number counts its element's sites in the structure's order.", "Spin–orbit coupling is left out, which can move the gradients at and beside Ta. In our tests it moved some heavy elements' by next to nothing, and Bi's in Bi₂Se₃ by over half.", "The gradients are those of the magnetic state, whose order, uneven filling of the orbitals or slight distortion can give a site a gradient or an asymmetry that the structure's symmetry forbids. Where it makes a site's atoms differ, the largest is given. An NQR line leaves out the hyperfine field of that order, which would split it.", "The remaining notes are on the crystal's structure and ground state.", "r²SCAN can give a metal moments that are too large, or that the real one lacks, and can choose the wrong order."], "caution": "Some of these results are doubtful; see the notes after them.", "values": {"sites": {"Ta": {"Vzz_1e21_V_per_m2": null}, "Mn1": {"Vzz_1e21_V_per_m2": 0.08, "asymmetry": 0.0, "Vzz_axis": "along c", "isotope": "55Mn", "quadrupole_coupling_size_MHz": 0.6, "highest_NQR_line_MHz": 0.18}, "Mn2": {"Vzz_1e21_V_per_m2": -0.06, "asymmetry": 0.0, "Vzz_axis": "along c", "isotope": "55Mn", "quadrupole_coupling_size_MHz": 0.516, "highest_NQR_line_MHz": 0.155}, "Ni1": {"Vzz_1e21_V_per_m2": -4.28, "asymmetry": 0.0, "isotope": "61Ni", "quadrupole_coupling_size_MHz": 16.8, "highest_NQR_line_MHz": 8.38}, "Ni2": {"Vzz_1e21_V_per_m2": 1.14, "asymmetry": 0.23, "isotope": "61Ni", "quadrupole_coupling_size_MHz": 4.47, "highest_NQR_line_MHz": 2.26}, "Ni3": {"Vzz_1e21_V_per_m2": 1.52, "asymmetry": 0.0, "isotope": "61Ni", "quadrupole_coupling_size_MHz": 5.97, "highest_NQR_line_MHz": 2.99}, "Ni4": {"Vzz_1e21_V_per_m2": 1.07, "asymmetry": 0.0, "isotope": "61Ni", "quadrupole_coupling_size_MHz": 4.2, "highest_NQR_line_MHz": 2.1}, "Ni5": {"Vzz_1e21_V_per_m2": -1.22, "asymmetry": 0.2, "isotope": "61Ni", "quadrupole_coupling_size_MHz": 4.78, "highest_NQR_line_MHz": 2.41}, "Ni6": {"Vzz_1e21_V_per_m2": 1.09, "asymmetry": 0.32, "isotope": "61Ni", "quadrupole_coupling_size_MHz": 4.27, "highest_NQR_line_MHz": 2.17}}}, "structure": {"cell": {"a": 3.575, "c": 17.777}, "sites": [["Ta", "1a", 0, 0, 0], ["Mn", "2g", 0, 0, 0.2049], ["Mn", "2g", 0, 0, 0.4013], ["Ni", "1c", 0.5, 0.5, 0], ["Ni", "2e", 0, 0.5, 0.5], ["Ni", "2h", 0.5, 0.5, 0.2016], ["Ni", "2h", 0.5, 0.5, 0.4009], ["Ni", "4i", 0, 0.5, 0.1025], ["Ni", "4i", 0, 0.5, 0.3023]], "relaxed_in": "r²SCAN", "starting_structure": "a calculated one from the Alexandria database"}, "ground_state": {"method": "r²SCAN", "program": "our DFT code", "energy_above_hull_meV_per_atom": 6, "magnetic_order": "ferromagnetic", "kind_of_order_is_decided_in_this_method": false}, "notes_on_the_results": {"notes": ["In 10²¹ V/m², Vzz comes out as +0.14 (asymmetry 0.00) at Ta. That isn't given as a value, since it changes much with the k-points.", "At Mn2, a coarser mesh of k-points changes the gradient by 35%.", "By Löwdin's projections, Mn1's d orbitals hold 5.69 electrons, and dxy + dx²−y² − (dxz + dyz)/2 − dz² is 0.00, with z along the axis of Vzz; Mn2's d orbitals hold 5.72 electrons, and dxy + dx²−y² − (dxz + dyz)/2 − dz² is 0.00, with z along the axis of Vzz. These counts move charge from anions to cations, so they compare only between sites with like neighbours, and to about 0.03 electron. A positive imbalance makes Vzz more positive, but uneven p orbitals, which aren't counted, often outweigh it.", "The gradient at Ni1, Ni2, Ni3, Ni4, Ni5 and Ni6 is less sure than the known error says. In our repeats of gradients over 0.3 × 10²¹ V/m² that passed our other checks, our DFT code's and VASP's sizes differed by over a quarter at 17 of 48 sites of Ni and 12 of 44 of Ir, against 4% of all others.", "At Ni1, Ni2, Ni3, Ni4, Ni5 and Ni6, a coarser mesh of k-points may change the gradient by up to a quarter, or by 0.04 × 10²¹ V/m² where it is small.", "The remaining notes are on the crystal's structure and ground state.", "The magnetic order is undecided, since the lowest states are too close to rank with confidence."]}, "run_times": {"this_property": ["Our DFT code, r²SCAN single point with electric field gradients, 2 runs (20 atoms, spin-polarised): 1.8 min (900 k-points) and 2.0 min (392 k-points) on 16 vCPUs.", "Our DFT code, r²SCAN single point (20 atoms, 968 k-points, spin-polarised): 2.3 min on 16 vCPUs (AMD EPYC).", "Together these used 98 vCPU-minutes."]}}